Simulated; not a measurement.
{"formula": "Y2UPu3N6", "space_group": "C2/m", "property": "magnetic ground state among collinear orders", "method": {"name": "r²SCAN", "program": "dft", "known_error": "On compounds of Ce, Yb and the actinides in our tests, it told rightly whether a magnet has a net moment or is an antiferromagnet in 29 of 41, and gave moments to 30 of 43 that have no magnetic order."}, "notes": ["The moments are spins alone, and a site's is that within a sphere whose radius is about 0.4 of its atom's shortest bond.", "A label such as Pu1 counts that element's sites, in the structure's order.", "The values with spin–orbit coupling rest on a further run, with no atom moved and the spins started along c. All the others leave it out. A small change in an actinide's spin doesn't show that the coupling matters little.", "A partly filled 5f shell has several states in r²SCAN, and a calculation can end in one that is up to 0.1 eV per atom above the lowest, with another gap and another ranking of the magnetic orders. In our tests against measurement, r²SCAN bound U₂N₃ too strongly, by 0.12 to 0.15 eV per atom, though it had UN's formation energy right.", "The moments on uranium and plutonium are the spins alone, without the orbital moment, which opposes the spin and is usually as large or larger. The real moments on uranium and plutonium, and their order, may be quite different, or they may vanish. With five 5f electrons plutonium's real moment is about 1 μB at most, and with six it is zero, so a larger spin here doesn't mean a larger real moment.", "The fillings of the 5f orbitals in these states weren't compared, so some of the difference between them may not be a coupling of the spins.", "r²SCAN puts the filled 5f levels of uranium and plutonium too high and the empty ones too low, so the real gap may be much wider than r²SCAN's.", "The ground state's two gaps alone don't show whether spin–orbit coupling has inverted the bands."], "caution": "Some of these results are doubtful; see the notes after them.", "values": {"magnetic_order": "antiferromagnetic", "kind_of_order_is_decided_in_this_method": true, "net_moment_μB_per_formula_unit": 0.0, "site_moments_μB": {"U": [0.79, -0.79], "Pu1": [4.45, -4.45], "Pu2": [4.46, -4.46], "N1": [0.13, -0.13, 0.08, -0.08], "N2": [0.13, -0.13, 0.09, -0.09]}, "with_spin_orbit": {"sizes_of_spin_moments_μB": {"U": 0.68, "Pu": 4.25}}, "without_it_on_the_same_k_points": {"sizes_of_spin_moments_μB": {"U": 0.79, "Pu": 4.46}}, "list_of_orders": [{"order": "the ground state's order (spins opposed in none of the Pu1–Pu2 pairs at 3.43 Å, none of the Pu2–Pu2 pairs at 3.43 Å, half of the Pu1–U pairs at 3.51 Å, half of the Pu2–U pairs at 4.91 Å and half of the Pu1–U pairs at 4.93 Å)", "energy_meV_per_magnetic_atom": -28}, {"order": "parallel spins (1.1 μB on U)", "energy_meV_per_magnetic_atom": 0}, {"order": "Pu opposed to U (spins opposed in none of the Pu1–Pu2 pairs at 3.43 Å, none of the Pu2–Pu2 pairs at 3.43 Å, all of the Pu1–U pairs at 3.51 Å, all of the Pu2–U pairs at 4.91 Å and all of the Pu1–U pairs at 4.93 Å) (0.4 μB on U)", "energy_meV_per_magnetic_atom": 15.8}]}, "structure": {"cell": {"a": 6.012, "b": 10.406, "c": 6.095, "beta": 109.19}, "sites": [["Y", "4g", 0, 0.3335, 0], ["U", "2a", 0, 0, 0], ["Pu", "2d", 0, 0.5, 0.5], ["Pu", "4h", 0, 0.1708, 0.5], ["N", "4i", 0.238, 0, 0.7649], ["N", "8j", 0.2337, 0.1576, 0.2279]], "relaxed_in": "r²SCAN", "starting_structure": "a calculated one from the Alexandria database"}, "ground_state": {"method": "r²SCAN", "program": "dft", "energy_above_hull_meV_per_atom": 0}, "notes_on_the_results": {"notes": ["By their coarse meshes of k-points, the list's energies can be several meV off.", "Spins are parallel out to 3.49 Å, and opposed in half of the Pu1–U pairs at 3.51 Å and in half of the Pu2–U pairs at 3.53 Å. The spins form (001) layers 2.9 Å apart, two up and two down. The pairs that N bridges at over 140° are Pu–N–U at 4.90 Å (178°) and 4.93 Å (180°), half opposed.", "This is the lowest state found from 21 collinear starts. The list's distances and energies, per U or Pu atom, are from rougher runs with fewer k-points, on the structure relaxed from parallel spins. With the two compared states relaxed and with the full k-points, this state lies 32 meV per U or Pu atom below parallel spins. The list leaves out further states, from +52 up.", "In its magnetic order, a distortion shifts atoms by up to 0.02 Å, which is averaged out in the structure that is given. Before that averaging, Pu1 has 6 N at 2.49 to 2.62 Å."]}}